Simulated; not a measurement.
{"formula": "SrLa3Rh8", "space_group": "R3m", "property": "relaxed structure and formation energy", "method": {"name": "r²SCAN", "program": "dft", "known_error": "On alloys and other crystals with few anions or none in our tests, it missed measured formation enthalpies by 0.05 eV per atom and volumes by 1.5% on average. Its competing phases and elements may have used any of our builds. Put on one zero, their energies agreed within 0.13 meV per atom in nine of ten, but about one magnetic run in fifty ended in another state."}, "notes": ["A learned potential took the relaxation's first steps, and DFT finished it. No distortion of lower symmetry was looked for, except any that an order of spins or orbitals brings, so the crystal may be unstable against one.", "The hull is built from a list of measured and predicted phases of these elements, in the same method. Most of those were relaxed by a learned potential and then loosely by DFT, which in a few left the potential's cell as it was.", "In our tests the cohesive energies of 22 transition metals missed by 0.4 eV per atom on average, and a compound carries its elements' errors in proportion.", "The states at the Fermi level are averaged over about 0.1 eV.", "A label such as La1 counts that element's sites, in the structure's order.", "The formation energy is relative to fcc Sr (ferromagnetic in r²SCAN, unlike the real metal; the moments lower that metal by about 8 meV per Sr atom), double hcp La and fcc Rh.", "Our list of phases has no other structure of this formula, so none was compared."], "values": {"formation_energy_eV_per_atom": -0.625, "energy_above_hull_meV_per_atom": 0, "cohesive_energy_eV_per_atom": 5.38, "band_gap_eV": 0.0, "states_at_fermi_level_per_eV_per_atom": 0.6, "unenhanced_sommerfeld_coefficient_mJ_per_K2_per_mol_of_atoms": 1.4, "density_g_per_cm3": 9.81, "volume_Å3_per_atom": 18.73, "magnetic_order": "none", "dimensions_of_bonding": 3, "is_polar": true, "nearest_neighbours_Å": {"Rh–Rh": 2.7, "La–Rh": 3.14, "Sr–Rh": 3.17}, "neighbours": {"Sr": "12 Rh (3 at 3.17, 3 at 3.18 and 6 at 3.19 Å) and 4 La (1 at 3.29 and 3 at 3.30 Å)", "La1": "12 Rh (6 at 3.14, 3 at 3.18 and 3 at 3.19 Å), 1 Sr at 3.29 Å and 3 La at 3.34 Å", "La2": "12 Rh (6 at 3.16, 3 at 3.17 and 3 at 3.18 Å) and 4 La at 3.34 Å", "La3": "12 Rh (3 at 3.16, 3 at 3.17 and 6 at 3.21 Å), 3 Sr at 3.30 Å and 1 La at 3.34 Å", "Rh1": "6 Rh at 2.72 Å, 3 La at 3.17 Å and 3 Sr at 3.17 Å [icosahedron]", "Rh2": "6 Rh at 2.70 Å and 6 La at 3.18 Å [icosahedron]", "Rh3": "6 Rh (3 at 2.70 and 3 at 2.72 Å), 4 La (2 at 3.14, 1 at 3.16 and 1 at 3.17 Å) and 2 Sr at 3.19 Å [icosahedron]", "Rh4": "6 Rh (3 at 2.70 and 3 at 2.72 Å), 5 La (2 at 3.16, 1 at 3.19 and 2 at 3.21 Å) and 1 Sr at 3.18 Å [icosahedron]"}, "lowest_mixture_of_other_formulas": [{"formula": "LaRh2", "space_group": "Fd-3m", "share_of_atoms": 0.5, "formation_energy_eV_per_atom": -0.731, "structure_is_from": "the Materials Project"}, {"formula": "SrLaRh4", "space_group": "F-43m", "share_of_atoms": 0.5, "formation_energy_eV_per_atom": -0.512, "structure_is_from": "Alexandria"}], "energy_above_that_mixture_meV_per_atom": -3}, "structure": {"cell": {"a": 5.417, "c": 26.538}, "sites": [["Sr", "3a", 0, 0, 0], ["La", "3a", 0, 0, 0.1239], ["La", "3a", 0, 0, 0.5011], ["La", "3a", 0, 0, 0.627], ["Rh", "3a", 0, 0, 0.3129], ["Rh", "3a", 0, 0, 0.813], ["Rh", "9b", 0.166, 0.834, 0.3971], ["Rh", "9b", 0.1674, 0.8326, 0.8956]], "relaxed_in": "r²SCAN", "before_relaxation": {"source": "a calculated one from the Alexandria database", "space_group": "R3m", "cell": {"a": 5.446, "c": 26.829}, "sites": [["Sr", "3a", 0, 0, 0], ["La", "3a", 0, 0, 0.1242], ["La", "3a", 0, 0, 0.5008], ["La", "3a", 0, 0, 0.6269], ["Rh", "3a", 0, 0, 0.3129], ["Rh", "3a", 0, 0, 0.813], ["Rh", "9b", 0.1661, 0.8339, 0.3971], ["Rh", "9b", 0.1674, 0.8326, 0.8956]]}}, "notes_on_the_results": {"notes": ["The relaxed crystal is itself among the listed phases, one from Alexandria.", "No lower state came from starting with parallel spins."]}, "run_times": {"relaxation_and_ground_state": ["The learned potential PET-MAD, first guess at the structure, which DFT may not use (12 atoms): 15 s on 4 vCPUs (AMD EPYC).", "r²SCAN single point, 5 runs (12 atoms): from 17 s (49 k-points, spin-polarised) to 50 s (500 k-points) on 4 vCPUs (AMD EPYC), summing to 2.5 min.", "r²SCAN relaxation, 2 runs (12 atoms, 4 steps): 9 s (196 k-points) and 20 s (500 k-points) on 16 vCPUs (AMD EPYC).", "r²SCAN single point with band energies (12 atoms, 242 k-points, bands at 98 k-points): 19 s on 16 vCPUs (AMD EPYC).", "Together these used 24 vCPU-minutes."]}}